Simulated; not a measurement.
{"formula": "Sc6PtAs2S3", "space_group": "C2/m", "property": "orbital make-up of the electronic states", "method": {"name": "r²SCAN, with Löwdin's projections of the states", "program": "our DFT code", "known_error": "In our tests on 61 crystals, our DFT code and VASP agreed within 0.05 eV on a centre and 1 point on a share nine times in ten, but another choice of orbitals often changes a share by 10 to 60% of itself, and typically moves a centre by 0.1 eV, or by 0.3 for an early metal's d and 0.7 for a metal's p."}, "notes": ["Our DFT code projects the states on free atoms' orbitals, made orthogonal by Löwdin's method, and our own script averages over energy, so counts and shares are approximate.", "A shell's centre is the mean energy of the middle 80% of its filled states, over all its element's atoms, and its marks are the means around their 10% and 90% points. Its count includes its share of the bonds, so a formally empty shell has one too.", "Energies are from the Fermi level, and states are counted down to −12 eV, or −17 for Sc 3d, As 4s, As 4p and S 3p. A shell may have gaps between its marks, so its centre is a mean and needn't be a level. Weight in a distant band can pull a mark far out, and the centre too.", "Densities of states are of both spins, and are converged to about 5%, except beside narrow peaks and in dips. Those at the Fermi level are averaged over about 0.1 eV, so beside a steep edge they take in its tail.", "The rest of the states lies in shells that aren't named, such as most elements' outer s, or in no orbital, as between the atoms. Most metals' empty p shells aren't projected on, so their neighbours' counts and shares take in part of that weight.", "The d shell of Sc is wide enough to take in part of the neighbours' states, so its weight in the filled states and at the Fermi level can be too high.", "These states are calculated without spin–orbit coupling, which would split Pt 5d."], "values": {"filled_shells": {"Sc 3d": {"electrons_per_atom": 1.9, "centre_eV": -3.13, "lower_mark_eV": null, "upper_mark_eV": -0.3}, "Pt 5d": {"electrons_per_atom": 9.0, "centre_eV": -3.72, "lower_mark_eV": -4.5, "upper_mark_eV": -2.7}, "As 4s": {"electrons_per_atom": 1.6, "centre_eV": -11.46, "lower_mark_eV": -11.9, "upper_mark_eV": -10.4}, "As 4p": {"electrons_per_atom": 4.1, "centre_eV": -3.25, "lower_mark_eV": -5.2, "upper_mark_eV": -2.1}, "S 3p": {"electrons_per_atom": 4.8, "centre_eV": -5.16, "lower_mark_eV": -6.3, "upper_mark_eV": -3.6}}, "states_at_the_fermi_level_per_eV_per_atom": 0.53, "mean_states_per_eV_per_atom_in_ranges_from_the_fermi_level": {"−1.5 to 0 eV": 0.22, "−0.3 to 0 eV": 0.43, "0 to 0.3 eV": 0.44, "0 to 1.5 eV": 0.66}, "shares_at_the_fermi_level_percent": {"Sc 3d": 79, "S 3p": 3, "As 4p": 2, "Pt 5d": 2, "the rest": 14}, "states_at_the_fermi_level_per_eV_per_atom_of_its_element": {"Sc 3d": 0.83, "Pt 5d": 0.13, "As 4s": 0.003, "As 4p": 0.075, "S 3p": 0.061}}, "structure": {"cell": {"a": 16.596, "b": 3.752, "c": 7.62, "beta": 104.37}, "sites": [["Sc", "4i", 0.167, 0, 0.0795], ["Sc", "4i", 0.1679, 0, 0.5816], ["Sc", "4i", 0.4971, 0, 0.2484], ["Pt", "2a", 0, 0, 0], ["As", "4i", 0.3349, 0, 0.6695], ["S", "2c", 0, 0, 0.5], ["S", "4i", 0.3303, 0, 0.1689]], "relaxed_in": "r²SCAN", "starting_structure": "a calculated one from the Alexandria database"}, "ground_state": {"method": "r²SCAN", "program": "our DFT code", "energy_above_hull_meV_per_atom": 66, "magnetic_order": "none"}, "notes_on_the_results": {"notes": ["Part of Sc 3d lies far down, among the s bands, which pull its lower mark down to −7.9 eV, so that isn't given as a value.", "Within 1.5 eV of the Fermi level the density of states, per eV and atom and averaged over about 0.1 eV, is highest (1.06) at the upper end of that range. Unaveraged, it is under 0.002, as in a gap or a very light band, from about −1.32 to −1.02 eV."]}, "run_times": {"this_property": ["Our DFT code, r²SCAN single point with density of states (12 atoms, 500 k-points, 2,916-point k-mesh for the density of states): 81 s on 16 vCPUs (AMD EPYC)."]}}